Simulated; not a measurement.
{"formula": "V4SnC2As", "space_group": "P-6m2", "property": "electric field gradients and quadrupole couplings", "method": {"name": "r²SCAN", "program": "dft", "known_error": "In our tests on 74 crystals, none a known magnet or with a U, 83 quadrupole couplings lay typically 10% from the measured ones, but small ones can be far off, and in four salts with nearly degenerate d orbitals Fe's Mössbauer splittings were mostly 1.6 to 3 times too large."}, "notes": ["The gradients are for atoms at rest. Vzz is the tensor's principal value of largest size. A coupling is the size of eQVzz/h, for the isotope's tabulated quadrupole moment Q (Stone, IAEA, INDC(NDS)-0833, 2021). A site's number counts its element's sites in the structure's order.", "Spin–orbit coupling is left out, which can move the gradients at and beside Sn. In our tests it moved some heavy elements' by next to nothing, and Bi's in Bi₂Se₃ by over half.", "The gradients are those of the magnetic state, whose order, uneven filling of the orbitals or slight distortion can give a site a gradient or an asymmetry that the structure's symmetry forbids. Where it makes a site's atoms differ, the largest is given. An NQR line leaves out the hyperfine field of that order, which would split it.", "The remaining notes are on the crystal's structure and ground state.", "r²SCAN puts grey tin, the reference for Sn, about 0.1 eV per atom too far below white tin, the metal (against the real difference in Mehl et al., arXiv:2010.07168). So a metal's formation energy can be about 0.1 eV too high for each Sn atom, as our fit to measured intermetallics also finds, with a wide scatter. That changes its energy above the hull only where elemental Sn is a competing phase.", "r²SCAN can give a metal moments that are too large, or that the real one lacks, and can choose the wrong order."], "caution": "Some of these results are doubtful; see the notes after them.", "values": {"sites": {"V1": {"Vzz_1e21_V_per_m2": 0.22, "asymmetry": 0.0, "isotope": "51V", "quadrupole_coupling_size_MHz": 0.273, "highest_NQR_line_MHz": 0.059}, "V2": {"Vzz_1e21_V_per_m2": 0.39, "asymmetry": 0.0, "isotope": "51V", "quadrupole_coupling_size_MHz": 0.491, "highest_NQR_line_MHz": 0.105}, "Sn": {"Vzz_1e21_V_per_m2": -27.5, "asymmetry": 0.0}, "C": {"Vzz_1e21_V_per_m2": 0.27, "asymmetry": 0.0}, "As": {"Vzz_1e21_V_per_m2": -10.3, "asymmetry": 0.0, "Vzz_axis": "along c", "isotope": "75As", "quadrupole_coupling_size_MHz": 77.2, "highest_NQR_line_MHz": 38.6}}}, "structure": {"cell": {"a": 3.099, "c": 12.162}, "sites": [["V", "2g", 0, 0, 0.3541], ["V", "2h", "1/3", "2/3", 0.1858], ["Sn", "1a", 0, 0, 0], ["C", "2i", "2/3", "1/3", 0.2667], ["As", "1d", "1/3", "2/3", 0.5]], "relaxed_in": "r²SCAN", "starting_structure": "a calculated one from the Open Quantum Materials Database"}, "ground_state": {"method": "r²SCAN", "program": "dft", "energy_above_hull_meV_per_atom": 52, "magnetic_order": "ferromagnetic", "kind_of_order_is_decided_in_this_method": false}, "notes_on_the_results": {"notes": ["By Löwdin's projections, As's p orbital along the axis of Vzz holds 1.34 electrons, and the two across it 1.18 each on average. These counts move charge from anions to cations, so they compare only between sites with like neighbours, and to about 0.03 electron. In our tests an imbalance of under 0.2 electron followed the gradient poorly.", "At V1, V2, Sn and C, a coarser mesh of k-points may change the gradient by up to a quarter, or by 0.04 × 10²¹ V/m² where it is small.", "The remaining notes are on the crystal's structure and ground state.", "The magnetic order is undecided, since the lowest states are too close to rank with confidence."]}, "run_times": {"this_property": ["r²SCAN single point with electric field gradients, 2 runs (8 atoms, spin-polarised): 43 s (2,646 k-points) and 61 s (4,732 k-points) on 16 vCPUs (AMD EPYC).", "r²SCAN single point (8 atoms, 1,024 k-points, spin-polarised): 75 s on 4 vCPUs (AMD EPYC).", "Together these used 33 vCPU-minutes."]}}